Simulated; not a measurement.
{"formula": "RbCd(SCN)3", "space_group": "P2_1/c", "property": "spin–orbit splittings at the band edges", "method": {"name": "r²SCAN with spin–orbit coupling", "program": "dft", "known_error": "In our tests on 11 semiconductors with no atom heavier than tellurium, r²SCAN's split-off energies were typically 5% under the measured ones (in Carrier and Wei, arXiv:cond-mat/0403409), while its gaps are usually too narrow, and its spin splittings have had only one test against measurement (Sakano et al., arXiv:1205.3005)."}, "notes": ["The bands, and so the gap, were made self-consistent with spin–orbit coupling, with no atom moved.", "The crystal has an inversion, which with time reversal keeps every level twofold, so no band's spins are split.", "The remaining notes are on the crystal's structure and ground state.", "The gap in r²SCAN is typically 20 to 30% too narrow, by our tests."], "structure": {"cell": {"a": 5.72, "b": 13.397, "c": 13.663, "beta": 111.79}, "sites": [["Rb", "4e", 0.0953, 0.2126, 0.2138], ["Cd", "2a", 0, 0, 0], ["Cd", "2d", 0.5, 0, 0.5], ["C", "4e", 0.0685, 0.5956, 0.0905], ["C", "4e", 0.356, 0.5536, 0.7437], ["C", "4e", 0.4914, 0.6278, 0.4918], ["N", "4e", 0.1058, 0.0567, 0.3999], ["N", "4e", 0.2651, 0.4973, 0.6742], ["N", "4e", 0.284, 0.5977, 0.46], ["S", "4e", 0.2233, 0.1729, 0.9666], ["S", "4e", 0.3063, 0.6541, 0.0785], ["S", "4e", 0.4823, 0.6313, 0.8413]], "relaxed_in": "r²SCAN", "starting_structure": "a measured one from the Crystallography Open Database"}, "values": {"r²SCAN_gap_without_the_coupling_eV": 3.77, "r²SCAN_gap_with_the_coupling_eV": 3.77, "valence_top_at": "Γ", "conduction_bottom_at": "Γ", "valence_spin_splitting_meV": 0, "valence_spin_splitting_coefficient_α_eV_Å": 0, "conduction_spin_splitting_meV": 0, "conduction_spin_splitting_coefficient_α_eV_Å": 0}, "ground_state": {"method": "r²SCAN", "program": "dft", "energy_above_hull_meV_per_atom": 202, "magnetic_order": "none"}, "notes_on_the_results": {"notes": ["Without the coupling, neither edge is a threefold level that lies clear of the other bands, so no split-off energy is given."]}, "run_times": {"this_property": ["r²SCAN+SOC single point with band energies (44 atoms, 12 k-points, with a search for the band edges over many further k-points): 55 s on 16 vCPUs (Intel Xeon)."]}}